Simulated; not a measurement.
{"material": "amorphous SiO₂/largely crystalline HfO₂ with an oxide layer of 50% Hg and 50% Mo", "family": "dipole layers between amorphous silica and largely crystalline hafnia", "design": {"dopant": "Mo", "codopant": "Hg", "share": 50}, "added_cations_1e14_per_cm2": {"Hg": 3.63, "Mo": 3.63}, "method": "Learned potentials made this structure. NEP89 quenched the two films, and PET-MAD relaxed them, and then, with every mass set to 25 u, melted the middle of the stack at 5000 K, held it at 3200 K for 4.5 ps, cooled it to 1400 K in 9 ps and then to 100 K, and relaxed it. r²SCAN at 500 eV (PAW, Γ point, dipole correction) then relaxed it for up to 12 steps, towards 0.12 eV/Å. Atoms tagged 0 stayed where the potentials put them, and those tagged 2 moved as one body. The undoped stacks' and crystalline oxides' values were calculated beforehand in the DFT code, with the same PAW files. A threshold shift is the vacuum step of a blank, which is the same stack with a layer of HfO₂, less this stack's.", "check_against_measurements": "This method missed its check: for six elements, differences between mean shifts were 0.32 V off, where 0.25 was allowed and predicting no change gives 0.44. That supports a large change's direction, and not its size. The other quantities are unchecked. No measured shift was compared for Hg. No measured shift was compared for Mo.", "limits": "There is no silicon channel, gate metal or fixed charge, and the layer was put at the interface by hand. The potentials have no explicit long-range electrostatics. PET-MAD's energies favour large dipoles more than r²SCAN's do, so it probably exaggerates differences between layers. The slab's free faces can set its gap. The melt's height is fixed by an assumed volume for each oxide, which the added thickness mostly repeats.", "note": "This is one small glass. Its step scatters from glass to glass by 0.6 to 1.2 V, depending on the layer, so only the mean of many is a prediction. A state's shares are as the DFT code divides it among the atoms, and another division would give other shares.", "zero_of_the_shifts": "The blank only adds HfO₂ to HfO₂, which should shift nothing, yet its vacuum step lies 0.26 ± 0.05 V from that of the stack with no layer, for an unknown cause. So the zero of these shifts is unsure by about that much, and those from the blank were mostly more negative than the measured ones.", "threshold_shift_of_all_cells_V": {"mean": -0.669, "standard_error": 0.073, "cells": 98, "mean_from_the_stack_with_no_layer": -0.416}, "r2SCAN": {"vacuum_step_hafnia_less_silica_eV": -0.64, "slab_gap_eV": 1.879, "highest_filled_state_shares": {"O": 0.95, "Si": 0.0, "Hf": 0.04, "Hg": 0.0, "Mo": 0.0}, "lowest_empty_state_shares": {"O": 0.36, "Si": 0.0, "Hf": 0.05, "Hg": 0.0, "Mo": 0.6}, "threshold_shift_V": -0.326, "largest_force_left_eV_per_angstrom": 0.074, "dopants": {"Hg": {"effective_coordination_number": 2.07, "oxygen_bond_angstrom": 1.971, "share_of_its_oxygens_on_Si": 0.75, "share_of_its_oxygens_on_Hf": 0.12}, "Mo": {"effective_coordination_number": 4.51, "oxygen_bond_angstrom": 1.834, "share_of_its_oxygens_on_Si": 0.1, "share_of_its_oxygens_on_Hf": 0.7}}, "Si_O_Si_bridges": 43, "oxygens_on_one_Si": 10, "O_O_bonds": 0}, "HSE06_on_that_structure": {"vacuum_step_hafnia_less_silica_eV": -0.709, "slab_gap_eV": 2.9}, "structure_from_the_learned_potentials": {"cell_angstrom": [10.5, 10.5, 30.0], "elements": "O Si Si Si O O O Si O O O O O O O Si O O Si Si O O Si O O Si O O Si O Si O Si O Si O O O Si O O O O O Si Si O O O Si O O O O Si O O Si O O O O O Si O Si O Si Si Si O O O O Hf O O O Hf Hf O Hf O Hf Hf O O Hf O O O O Hf O O O O Hf Hf O O O Hf O O Hf O O O O Hf O Hf Hf O O Hf Hf Hf O O O O O O O O O Hf O O Hf Hf Hf Hf O O O O Hf O O O O Hg O O Mo O O O O O Mo O O Hg O O Mo O O Hg Mo O Hg O O", "tags": "000101011001010100111011011100010111100000010000100101010111101011000101121212111112222212121112122222221121222112121211212212111121221211222111111111111111111111111111", "positions_angstrom": [[7.743, 0.365, 5.647], [9.655, 6.299, 8.266], [7.18, 1.645, 6.522], [10.037, 7.573, 11.102], [1.966, 5.513, 5.849], [2.475, 4.119, 9.605], [10.245, 7.582, 7.481], [2.098, 8.97, 10.319], [1.556, 10.321, 11.013], [6.762, 8.245, 5.452], [7.498, 1.3, 8.1], [9.799, 1.088, 10.512], [8.402, 5.485, 7.615], [5.587, 9.082, 12.335], [0.429, 5.288, 8.187], [8.81, 9.617, 13.071], [3.124, 0.401, 6.873], [3.268, 7.054, 7.611], [9.38, 1.164, 15.317], [2.045, 3.865, 11.127], [4.725, 6.624, 12.317], [9.973, 4.476, 5.895], [4.61, 5.384, 11.254], [3.331, 4.519, 11.862], [5.882, 6.712, 7.44], [9.996, 5.06, 12.709], [9.473, 8.992, 11.691], [7.016, 10.067, 10.22], [1.796, 0.036, 7.743], [5.55, 1.588, 6.323], [4.544, 6.226, 8.198], [1.069, 7.773, 10.6], [3.195, 3.532, 8.29], [9.324, 6.838, 9.797], [8.762, 4.108, 15.305], [8.517, 2.502, 14.916], [9.979, 4.642, 14.282], [1.057, 1.199, 8.638], [6.973, 10.341, 8.649], [4.412, 6.795, 5.313], [4.245, 4.676, 7.816], [9.366, 8.758, 5.461], [4.045, 2.17, 8.398], [5.851, 4.384, 11.373], [7.913, 9.271, 6.042], [8.308, 4.665, 6.218], [7.144, 5.593, 5.414], [2.264, 9.379, 8.789], [3.604, 5.929, 19.008], [2.872, 6.86, 6.034], [5.365, 10.351, 8.291], [4.585, 6.169, 9.819], [7.734, 9.245, 7.69], [3.561, 8.554, 10.822], [6.051, 6.814, 5.828], [1.734, 2.269, 11.124], [7.751, 3.126, 6.192], [6.335, 10.371, 11.676], [9.636, 0.144, 14.061], [4.236, 2.29, 16.063], [10.038, 6.636, 12.422], [1.903, 3.441, 7.278], [8.653, 4.496, 11.97], [0.908, 4.65, 6.755], [0.76, 4.48, 11.858], [4.278, 8.162, 12.2], [0.64, 10.018, 6.772], [0.274, 8.526, 6.281], [4.538, 0.976, 7.44], [0.897, 1.121, 10.294], [1.712, 7.989, 5.643], [8.325, 8.28, 13.826], [6.709, 2.272, 19.126], [2.292, 5.82, 22.866], [2.376, 7.496, 19.509], [10.266, 2.325, 22.659], [6.522, 8.022, 17.306], [2.293, 9.321, 22.869], [2.34, 0.436, 19.276], [4.97, 5.713, 20.544], [4.185, 9.499, 15.798], [7.972, 4.21, 18.595], [7.438, 4.991, 14.96], [3.759, 9.319, 24.266], [6.423, 0.576, 23.164], [7.539, 2.327, 22.867], [5.011, 5.825, 22.682], [6.423, 7.574, 23.164], [8.978, 7.842, 20.817], [5.054, 0.573, 24.639], [3.161, 8.43, 13.355], [7.869, 4.076, 24.683], [10.139, 5.818, 20.509], [4.448, 0.866, 18.544], [9.015, 4.069, 20.397], [7.536, 9.326, 22.869], [3.63, 4.048, 20.829], [3.759, 2.319, 24.266], [9.016, 2.324, 24.247], [10.308, 7.575, 24.614], [7.868, 0.577, 24.682], [10.264, 5.824, 22.659], [3.758, 5.819, 24.264], [5.011, 9.325, 22.683], [0.316, 1.89, 15.686], [8.032, 0.626, 18.465], [2.611, 7.569, 24.682], [0.924, 7.606, 21.007], [2.611, 4.069, 24.682], [5.054, 7.571, 24.639], [1.179, 0.57, 23.147], [6.46, 5.7, 19.078], [2.407, 4.208, 19.263], [1.179, 4.069, 23.144], [3.562, 0.517, 20.829], [2.61, 0.569, 24.687], [5.178, 9.67, 17.533], [9.016, 5.823, 24.246], [10.287, 2.374, 20.474], [2.891, 6.957, 16.015], [10.309, 4.071, 24.615], [8.889, 6.138, 18.92], [10.306, 0.574, 24.614], [5.054, 4.073, 24.64], [6.23, 7.55, 20.921], [5.012, 2.326, 22.683], [6.088, 0.613, 21.142], [1.047, 9.262, 19.158], [4.91, 9.445, 20.662], [3.706, 7.62, 20.937], [2.294, 2.318, 22.868], [7.421, 7.531, 19.219], [1.178, 7.57, 23.144], [9.015, 9.324, 24.247], [5.102, 2.339, 20.56], [7.538, 5.825, 22.867], [0.938, 4.107, 20.96], [6.141, 4.031, 21.078], [7.869, 7.574, 24.681], [6.423, 4.075, 23.165], [10.264, 9.324, 22.659], [1.516, 2.294, 19.296], [0.868, 0.445, 20.936], [9.006, 9.184, 18.781], [9.003, 2.734, 11.178], [6.428, 9.518, 19.215], [9.236, 2.188, 18.742], [5.35, 2.386, 17.418], [6.483, 3.672, 17.063], [1.119, 5.842, 19.123], [4.294, 3.273, 18.64], [8.977, 0.344, 20.551], [2.106, 3.63, 16.98], [2.812, 8.445, 15.192], [1.299, 9.13, 15.513], [9.037, 4.297, 16.884], [7.466, 8.058, 15.553], [8.865, 0.404, 16.631], [2.271, 0.782, 17.132], [2.073, 2.153, 16.04], [5.342, 1.141, 11.621], [6.393, 0.746, 17.035], [6.56, 4.598, 13.235], [10.012, 9.329, 20.384], [7.602, 0.131, 12.638], [3.966, 1.59, 12.975], [2.517, 2.078, 14.251], [3.638, 9.046, 18.789]]}, "structure_after_r2SCAN": {"cell_angstrom": [10.5, 10.5, 30.0], "elements": "O Si Si Si O O O Si O O O O O O O Si O O Si Si O O Si O O Si O O Si O Si O Si O Si O O O Si O O O O O Si Si O O O Si O O O O Si O O Si O O O O O Si O Si O Si Si Si O O O O Hf O O O Hf Hf O Hf O Hf Hf O O Hf O O O O Hf O O O O Hf Hf O O O Hf O O Hf O O O O Hf O Hf Hf O O Hf Hf Hf O O O O O O O O O Hf O O Hf Hf Hf Hf O O O O Hf O O O O Hg O O Mo O O O O O Mo O O Hg O O Mo O O Hg Mo O Hg O O", "tags": "000101011001010100111011011100010111100000010000100101010111101011000101121212111112222212121112122222221121222112121211212212111121221211222111111111111111111111111111", "positions_angstrom": [[7.743, 0.365, 5.647], [9.655, 6.299, 8.266], [7.18, 1.645, 6.522], [10.168, 7.564, 11.066], [1.966, 5.513, 5.849], [2.48, 4.153, 9.587], [10.245, 7.582, 7.481], [2.188, 8.973, 10.319], [1.653, 10.32, 11.021], [6.762, 8.245, 5.452], [7.498, 1.3, 8.1], [9.884, 1.056, 10.58], [8.402, 5.485, 7.615], [5.695, 9.087, 12.332], [0.429, 5.288, 8.187], [9.044, 9.664, 12.986], [3.124, 0.401, 6.873], [3.268, 7.054, 7.611], [9.791, 1.211, 15.21], [2.258, 3.831, 11.132], [4.71, 6.639, 12.318], [9.973, 4.476, 5.895], [4.821, 5.409, 11.249], [3.698, 4.289, 11.735], [5.882, 6.712, 7.44], [10.331, 5.113, 12.764], [9.628, 9.01, 11.589], [7.103, 9.992, 10.194], [1.796, 0.036, 7.743], [5.55, 1.588, 6.323], [4.544, 6.226, 8.198], [1.198, 7.738, 10.555], [3.195, 3.532, 8.29], [9.387, 6.821, 9.809], [9.16, 4.153, 15.31], [8.922, 2.566, 14.849], [10.382, 4.739, 14.337], [1.057, 1.199, 8.638], [6.973, 10.341, 8.649], [4.412, 6.795, 5.313], [4.245, 4.676, 7.816], [9.366, 8.758, 5.461], [4.045, 2.17, 8.398], [6.223, 4.662, 11.414], [7.913, 9.271, 6.042], [8.308, 4.665, 6.218], [7.144, 5.593, 5.414], [2.264, 9.379, 8.789], [4.146, 5.855, 18.915], [2.872, 6.86, 6.034], [5.365, 10.351, 8.291], [4.67, 6.165, 9.811], [7.734, 9.245, 7.69], [3.673, 8.597, 10.792], [6.051, 6.814, 5.828], [1.813, 2.271, 11.108], [7.751, 3.126, 6.192], [6.495, 10.342, 11.663], [9.915, 0.212, 13.906], [4.664, 2.288, 15.953], [10.239, 6.672, 12.41], [1.903, 3.441, 7.278], [8.982, 4.492, 12.096], [0.908, 4.65, 6.755], [1.133, 4.588, 11.964], [4.356, 8.202, 12.189], [0.64, 10.018, 6.772], [0.274, 8.526, 6.281], [4.538, 0.976, 7.44], [0.972, 1.109, 10.304], [1.712, 7.989, 5.643], [8.623, 8.31, 13.743], [7.208, 2.178, 19.01], [2.872, 5.773, 22.758], [2.938, 7.436, 19.401], [10.845, 2.278, 22.551], [7.011, 7.913, 17.261], [2.873, 9.274, 22.761], [2.878, 0.393, 19.135], [5.514, 5.67, 20.444], [4.57, 9.347, 15.747], [8.436, 4.159, 18.582], [7.862, 5.103, 15.001], [4.338, 9.272, 24.158], [7.003, 0.529, 23.056], [8.118, 2.281, 22.759], [5.59, 5.779, 22.574], [7.003, 7.527, 23.057], [9.564, 7.789, 20.725], [5.633, 0.526, 24.531], [3.256, 8.502, 13.346], [8.448, 4.029, 24.575], [10.689, 5.781, 20.412], [4.924, 0.769, 18.333], [9.571, 4.016, 20.32], [8.115, 9.279, 22.761], [4.201, 4.002, 20.748], [4.338, 2.272, 24.158], [9.595, 2.278, 24.139], [10.887, 7.528, 24.506], [8.447, 0.53, 24.574], [10.844, 5.777, 22.551], [4.337, 5.773, 24.156], [5.59, 9.278, 22.575], [0.757, 1.889, 15.527], [8.544, 0.578, 18.387], [3.19, 7.522, 24.575], [1.493, 7.584, 20.895], [3.19, 4.023, 24.574], [5.634, 7.524, 24.532], [1.758, 0.523, 23.039], [6.982, 5.671, 18.988], [2.936, 4.15, 19.207], [1.758, 4.022, 23.036], [4.13, 0.5, 20.669], [3.19, 0.522, 24.579], [5.689, 9.585, 17.404], [9.595, 5.776, 24.139], [10.814, 2.304, 20.374], [3.01, 6.959, 15.989], [10.888, 4.024, 24.507], [9.409, 6.082, 18.859], [10.886, 0.527, 24.507], [5.634, 4.026, 24.532], [6.805, 7.524, 20.827], [5.591, 2.279, 22.575], [6.649, 0.563, 21.031], [1.578, 9.211, 19.031], [5.462, 9.41, 20.562], [4.274, 7.559, 20.824], [2.873, 2.271, 22.76], [7.991, 7.508, 19.153], [1.758, 7.524, 23.036], [9.594, 9.277, 24.139], [5.654, 2.298, 20.463], [8.117, 5.778, 22.76], [1.498, 4.059, 20.864], [6.729, 3.98, 20.946], [8.448, 7.527, 24.573], [7.003, 4.028, 23.057], [10.843, 9.277, 22.551], [2.042, 2.232, 19.22], [1.442, 0.36, 20.832], [9.521, 9.143, 18.703], [9.205, 2.712, 11.333], [6.946, 9.497, 19.094], [9.742, 2.137, 18.664], [5.822, 2.297, 17.282], [6.96, 3.595, 16.991], [1.66, 5.795, 19.032], [4.786, 3.153, 18.563], [9.567, 0.318, 20.458], [2.532, 3.652, 16.94], [3.051, 8.47, 15.21], [1.628, 9.291, 15.611], [9.489, 4.271, 16.873], [7.906, 8.02, 15.512], [9.328, 0.426, 16.528], [2.722, 0.837, 17.007], [2.503, 2.226, 15.944], [5.581, 1.158, 11.54], [6.862, 0.685, 16.878], [6.91, 4.863, 13.282], [10.597, 9.286, 20.288], [7.767, 0.11, 12.613], [4.303, 1.753, 12.915], [2.916, 2.419, 14.153], [4.177, 8.985, 18.692]]}, "run_times": ["melt and quench of 2 cells with the learned potential PET-MAD, 64 runs (168 atoms): 3,523 to 6,731 s each on 4 vCPUs (AMD EPYC, Intel Xeon).", "r²SCAN relaxation, 121 runs (168 atoms): 166 to 1,417 s each on 16 vCPUs (AMD EPYC, Intel Xeon).", "HSE06 single point, 3 runs (168 atoms): 482 to 1,076 s each on 16 vCPUs (AMD EPYC, Intel Xeon)."]}